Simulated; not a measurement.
{"formula": "GeP3", "space_group": "R-3m", "property": "plasma frequency and Fermi velocity", "method": {"name": "r²SCAN", "program": "The DFT code and BoltzTraP2 26.3.1", "known_error": "In our tests on 28 metals, its plasma frequencies missed the measured ones by 13% in the median and were mostly too high, most of all in the magnets Fe and FeSn, at 1.7 and 2.6 times the measured."}, "notes": ["BoltzTraP2 interpolated the bands from 182 irreducible k-points. The sums over the Fermi surface are at 300 K, without spin–orbit coupling. The plasma frequency is Drude's, unscreened. All electrons are taken to have one mean free path λ, which isn't calculated. Correlations that make electrons heavier are left out."], "values": {"plasma_frequency_eV": 4.32, "rms_fermi_velocity_1e5_m_per_s": 8.05, "resistivity_times_mean_free_path_1e-16_ohm_m2": 22.2, "lowest_plasma_frequency_eV": 3.84, "highest_plasma_frequency_eV": 5.16, "resistivity_times_mean_free_path_along_best_axis_1e-16_ohm_m2": 16.3, "resistivity_times_mean_free_path_along_worst_axis_1e-16_ohm_m2": 26.9}, "structure": {"cell": {"a": 7.065, "c": 10.092}, "sites": [["Ge", "6c", 0, 0, 0.2362], ["P", "18h", 0.1589, 0.8411, 0.5526]], "relaxed_in": "r²SCAN", "starting_structure": "a measured one from the Crystallography Open Database"}, "ground_state": {"method": "r²SCAN", "program": "dft", "energy_above_hull_meV_per_atom": 50, "magnetic_order": "none"}, "notes_on_the_results": {"notes": ["The plasma frequency is 3.84 eV in the ab plane and 5.16 along c, with a root mean square of 4.32.", "The resistivity times λ is 26.9 × 10⁻¹⁶ Ω m² in the ab plane and 16.3 along c, with a harmonic mean of 22.2."]}, "run_times": {"this_property": ["r²SCAN single point with band energies (8 atoms, 400 k-points, bands at 85 k-points): 6 s on 4 vCPUs (AMD EPYC).", "r²SCAN single point with band energies, 2 runs (8 atoms, 400 k-points): 3 s (bands at 182 k-points) and 9 s (bands at 320 k-points) on 16 vCPUs.", "BoltzTraP2, band interpolation and Boltzmann transport, 2 runs (8 atoms, 4 bands): 5 s (182 irreducible k-points) and 6 s (85 irreducible k-points) on 4 vCPUs (AMD EPYC).", "Together these used 4.3 vCPU-minutes."]}}